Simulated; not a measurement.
{"formula": "Au4In3Sb", "space_group": "Pmm2", "property": "orbital make-up of the electronic states", "method": {"name": "r²SCAN, with Löwdin's projections of the states", "program": "our DFT code", "known_error": "In our tests on 61 crystals, our DFT code and VASP agreed within 0.05 eV on a centre and 1 point on a share nine times in ten, but another choice of orbitals often changes a share by 10 to 60% of itself, and typically moves a centre by 0.1 eV, or by 0.3 for an early metal's d and 0.7 for a metal's p."}, "notes": ["Our DFT code projects the states on free atoms' orbitals, made orthogonal by Löwdin's method, and our own script averages over energy, so counts and shares are approximate.", "A shell's centre is the mean energy of the middle 80% of its filled states, over all its element's atoms, and its marks are the means around their 10% and 90% points. Its count includes its share of the bonds, so a formally empty shell has one too.", "Energies are from the Fermi level, and states are counted down to −12 eV, or −17 for In 5s, In 5p, Sb 5s and Sb 5p. A shell may have gaps between its marks, so its centre is a mean and needn't be a level. Weight in a distant band can pull a mark far out, and the centre too.", "Densities of states are of both spins, and are converged to about 5%, except beside narrow peaks and in dips. Those at the Fermi level are averaged over about 0.1 eV, so beside a steep edge they take in its tail.", "The rest of the states lies in shells that aren't named, such as most elements' outer s, or in no orbital, as between the atoms. Most metals' empty p shells aren't projected on, so their neighbours' counts and shares take in part of that weight.", "These states are calculated without spin–orbit coupling, which would split Au 5d, In 5p and Sb 5p."], "values": {"filled_shells": {"Au 5d": {"electrons_per_atom": 9.6, "centre_eV": -4.99, "lower_mark_eV": -6.2, "upper_mark_eV": -3.6}, "In 5s": {"electrons_per_atom": 1.4, "centre_eV": -5.2, "lower_mark_eV": -8.4, "upper_mark_eV": -1.0}, "In 5p": {"electrons_per_atom": 2.0, "centre_eV": -3.93, "lower_mark_eV": -8.0, "upper_mark_eV": -0.7}, "Sb 5s": {"electrons_per_atom": 1.8, "centre_eV": -9.26, "lower_mark_eV": -11.3, "upper_mark_eV": -2.6}, "Sb 5p": {"electrons_per_atom": 3.3, "centre_eV": -3.69, "lower_mark_eV": -7.0, "upper_mark_eV": -0.6}}, "states_at_the_fermi_level_per_eV_per_atom": 0.32, "mean_states_per_eV_per_atom_in_ranges_from_the_fermi_level": {"−1.5 to 0 eV": 0.35, "−0.3 to 0 eV": 0.32, "0 to 0.3 eV": 0.36, "0 to 1.5 eV": 0.37}, "shares_at_the_fermi_level_percent": {"In 5p": 34, "Sb 5p": 22, "In 5s": 14, "Au 5d": 12, "Sb 5s": 2, "the rest": 15}, "states_at_the_fermi_level_per_eV_per_atom_of_its_element": {"Au 5d": 0.08, "In 5s": 0.12, "In 5p": 0.3, "Sb 5s": 0.055, "Sb 5p": 0.56}}, "structure": {"cell": {"a": 3.937, "b": 4.075, "c": 10.745}, "sites": [["Au", "1a", 0, 0, 0], ["Au", "1b", 0, 0.5, 0.1967], ["Au", "1c", 0.5, 0, 0.5089], ["Au", "1d", 0.5, 0.5, 0.6971], ["In", "1a", 0, 0, 0.7376], ["In", "1b", 0, 0.5, 0.457], ["In", "1c", 0.5, 0, 0.248], ["Sb", "1d", 0.5, 0.5, 0.9562]], "relaxed_in": "r²SCAN", "starting_structure": "a calculated one, made by putting other elements into a structure from the Materials Project or the Crystallography Open Database and relaxing it with the learned potential PET-OMat"}, "ground_state": {"method": "r²SCAN", "program": "our DFT code", "energy_above_hull_meV_per_atom": 34, "magnetic_order": "none"}, "notes_on_the_results": {"notes": ["Within 1.5 eV of the Fermi level the density of states, per eV and atom and averaged over about 0.1 eV, is highest (0.40) at +1.15 eV. Within 1.5 eV of the Fermi level it is lowest (0.30) at −0.45 eV."]}, "run_times": {"this_property": ["Our DFT code, r²SCAN single point with density of states (8 atoms, 324 k-points, 1,632-point k-mesh for the density of states): 48 s on 16 vCPUs (AMD EPYC)."]}}